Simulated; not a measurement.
{"formula": "Ca2MgIrO6", "space_group": "P2_1/c", "property": "Bader charges", "method": {"name": "r²SCAN, with Bader's analysis of the density", "program": "our DFT code", "known_error": "In our tests on over 100 crystals, our DFT code's and VASP's mean charges of an element differed by 0.01 e in the median, and by about 0.3 e at most, in perchlorates, where our DFT code's match a calculation with all the electrons."}, "notes": ["A Bader charge is not an oxidation state: in a salt it's usually smaller, and in an alloy it also counts how the atoms share the space.", "Our own script averages the atoms' charges, and gives any maximum of the density on a bond between two like atoms of a non-metal or metalloid to those atoms.", "The values leave out spin–orbit coupling.", "The remaining notes are on the crystal's structure and ground state.", "The ground state's band edges weren't searched for again with spin–orbit coupling, so its gap with that may be too wide. The ground state's two gaps alone don't show whether spin–orbit coupling has inverted the bands.", "The magnetic orders were compared without spin–orbit coupling, which is strong on Ir, and can change which is lowest.", "r²SCAN can choose the wrong magnetic order, or give one to a crystal that really has none."], "caution": "The crystal's structure or ground state is in some doubt; see the notes after the results.", "values": {"mean_charges_e": {"Ca": 1.61, "Mg": 1.76, "Ir": 2.27, "O": -1.21}, "mean_basin_volumes_Å3": {"Ca": 11.4, "Mg": 4.5, "Ir": 10.3, "O": 12.9}}, "structure": {"cell": {"a": 5.384, "b": 5.546, "c": 9.377, "beta": 125.02}, "sites": [["Ca", "4e", 0.2614, 0.0548, 0.7486], ["Mg", "2a", 0, 0, 0], ["Ir", "2d", 0.5, 0, 0.5], ["O", "4e", 0.1688, 0.0263, 0.258], ["O", "4e", 0.2554, 0.6961, 0.0445], ["O", "4e", 0.3565, 0.214, 0.0487]], "relaxed_in": "r²SCAN", "starting_structure": "a calculated one from the Alexandria database"}, "ground_state": {"method": "r²SCAN", "program": "our DFT code", "energy_above_hull_meV_per_atom": 0, "magnetic_order": "antiferromagnetic"}, "notes_on_the_results": {"notes": ["The remaining notes are on the crystal's structure and ground state.", "Without a U, the gap in r²SCAN of a compound with moments on an open d shell can be several times too narrow."]}, "run_times": {"this_property": ["Our DFT code, r²SCAN single point with Bader charges (40 atoms, 96 k-points, spin-polarised): 70 s on 16 vCPUs (AMD EPYC)."]}}